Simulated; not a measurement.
{"formula": "La4GaNTe", "space_group": "Cmcm", "property": "orbital make-up of the electronic states", "method": {"name": "r²SCAN+rVV10, with Löwdin's projections of the states", "program": "our DFT code", "known_error": "In our tests on 61 crystals, our DFT code and VASP agreed within 0.05 eV on a centre and 1 point on a share nine times in ten, but another choice of orbitals often changes a share by 10 to 60% of itself, and typically moves a centre by 0.1 eV, or by 0.3 for an early metal's d and 0.7 for a metal's p."}, "notes": ["Our DFT code projects the states on free atoms' orbitals, made orthogonal by Löwdin's method, and our own script averages over energy, so counts and shares are approximate.", "A shell's centre is the mean energy of the middle 80% of its filled states, over all its element's atoms, and its marks are the means around their 10% and 90% points. Its count includes its share of the bonds, so a formally empty shell has one too.", "What a shell has below the lowest energy that is counted, as in the 2s bands of N, O and F, is left out, so its count can be short.", "Energies are from the Fermi level, and states are counted down to −12 eV, or −17 for Ga 4s and Te 5s. A shell may have gaps between its marks, so its centre is a mean and needn't be a level. Weight in a distant band can pull a mark far out, and the centre too.", "Densities of states are of both spins, and are converged to about 5%, except beside narrow peaks and in dips. Those at the Fermi level are averaged over about 0.1 eV, so beside a steep edge they take in its tail.", "The rest of the states lies in shells that aren't named, such as most elements' outer s, or in no orbital, as between the atoms. Most metals' empty p shells aren't projected on, so their neighbours' counts and shares take in part of that weight.", "The d shell of La is wide enough to take in part of the neighbours' states, so its weight in the filled states and at the Fermi level can be too high.", "The f shell of La is empty in the free atom, so its count is mixed in from other states, and its weight in the filled states and at the Fermi level depends much on the projection.", "These states are calculated without spin–orbit coupling, which would split Te 5p."], "caution": "The crystal's structure or ground state is in some doubt; see the notes after the results.", "structure": {"cell": {"a": 6.899, "b": 16.372, "c": 7.012}, "sites": [["La", "4c", 0, 0.0769, 0.25], ["La", "4c", 0, 0.4102, 0.25], ["La", "8d", 0.25, 0.25, 0], ["Ga", "4c", 0, 0.8837, 0.25], ["N", "4c", 0, 0.2286, 0.25], ["Te", "4c", 0, 0.6081, 0.25]], "relaxed_in": "r²SCAN+rVV10", "starting_structure": "a calculated one from the Alexandria database"}, "values": {"filled_shells": {"La 5d": {"electrons_per_atom": 1.9, "centre_eV": -2.03, "lower_mark_eV": -4.7, "upper_mark_eV": -0.2}, "La 4f": {"electrons_per_atom": 0.2, "centre_eV": -1.89, "lower_mark_eV": -4.0, "upper_mark_eV": -0.2}, "Ga 4s": {"electrons_per_atom": 1.3, "centre_eV": -5.8, "lower_mark_eV": -6.2, "upper_mark_eV": -4.8}, "Ga 4p": {"electrons_per_atom": 2.3, "centre_eV": -1.18, "lower_mark_eV": -1.9, "upper_mark_eV": -0.4}, "N 2p": {"electrons_per_atom": 3.8, "centre_eV": -3.24, "lower_mark_eV": -4.2, "upper_mark_eV": -2.0}, "Te 5s": {"electrons_per_atom": 1.6, "centre_eV": -12.24, "lower_mark_eV": -12.5, "upper_mark_eV": -12.1}, "Te 5p": {"electrons_per_atom": 4.3, "centre_eV": -4.07, "lower_mark_eV": -4.6, "upper_mark_eV": -3.4}}, "states_at_the_fermi_level_per_eV_per_atom": 0.7, "mean_states_per_eV_per_atom_in_ranges_from_the_fermi_level": {"−1.5 to 0 eV": 0.61, "−0.3 to 0 eV": 0.67, "0 to 0.3 eV": 0.82, "0 to 1.5 eV": 1.22}, "shares_at_the_fermi_level_percent": {"La 5d": 70, "Ga 4p": 11, "La 4f": 10, "N 2p": 2, "Te 5p": 1, "the rest": 6}, "states_at_the_fermi_level_per_eV_per_atom_of_its_element": {"La 5d": 0.85, "La 4f": 0.12, "Ga 4s": 0.021, "Ga 4p": 0.53, "N 2p": 0.09, "Te 5s": 0.008, "Te 5p": 0.067}}, "ground_state": {"method": "r²SCAN+rVV10", "program": "our DFT code", "energy_above_hull_meV_per_atom": 105, "magnetic_order": "ferromagnetic", "kind_of_order_is_decided_in_this_method": false}, "notes_on_the_results": {"notes": ["Within 1.5 eV of the Fermi level the density of states, per eV and atom and averaged over about 0.1 eV, is highest (3.09) at the upper end of that range. Within 1.5 eV of the Fermi level it is lowest (0.43) at −0.55 eV.", "The remaining notes are on the crystal's structure and ground state.", "The magnetic order is undecided, since the lowest states are too close to rank with confidence. DFT often gives a metal weak moments that the real one lacks, so this one's may not be real."]}, "run_times": {"this_property": ["Our DFT code, r²SCAN+rVV10 single point with density of states, 2 runs (14 atoms, 1,210-point k-mesh for the density of states, spin-polarised): 2.9 min (648 k-points) and 3.0 min (180 k-points) on 16 vCPUs (AMD EPYC)."]}}